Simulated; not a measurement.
{"formula": "Ag5CrCl8", "space_group": "Cmmm", "property": "band gap", "method": {"name": "HSE06, without phonons or spin–orbit coupling", "program": "dft", "known_error": "In our tests on 44 magnetic insulators of 3d metals, HSE06 missed the measured gap, mostly an edge of absorption, by 0.7 eV on average, and was usually too wide."}, "notes": ["Whether the gap is direct is judged in the zone of the magnetic cell, which is twice as large as the crystal's primitive cell and folds its bands.", "Excitations within a partly filled d shell can absorb light far below this gap.", "The remaining notes are on the crystal's structure and ground state.", "r²SCAN+U can choose the wrong magnetic order, or give one to a crystal that really has none."], "caution": "The crystal's structure or ground state is in some doubt; see the notes after the results.", "structure": {"cell": {"a": 7.765, "b": 10.767, "c": 7.906}, "sites": [["Ag", "2a", 0, 0, 0], ["Ag", "8m", 0.25, 0.25, 0.2392], ["Cr", "2d", 0, 0, 0.5], ["Cl", "4i", 0, 0.2501, 0], ["Cl", "4j", 0, 0.2212, 0.5], ["Cl", "8o", 0.2177, 0, 0.2892]], "relaxed_in": "r²SCAN+U (U = 1 eV on Cr)", "starting_structure": "a calculated one, made by putting other elements into a structure from the Materials Project or the Crystallography Open Database and relaxing it with the learned potential PET-OMat"}, "values": {"band_gap_eV": 2.57, "gap_type": "direct", "least_direct_gap_eV": 2.57, "sizes_of_the_largest_moments_within_atomic_spheres_μB": {"Cr": 2.79}}, "ground_state": {"method": "r²SCAN+U", "program": "dft", "energy_above_hull_meV_per_atom": 14, "band_gap_eV": 1.36, "magnetic_order": "antiferromagnetic", "kind_of_order_is_decided_in_this_method": false}, "notes_on_the_results": {"notes": ["The remaining notes are on the crystal's structure and ground state.", "The magnetic order is undecided, since the lowest states are too close to rank with confidence.", "The gap depends on the order: in r²SCAN+U and on the same k-points, another state, with a net moment of 3.0 μB per formula unit, has a gap that is 0.06 eV narrower."]}, "run_times": {"this_property": ["HSE06 single point with band energies (28 atoms, 16 k-points, bands at 5 k-points, spin-polarised): 1.7 min on 32 vCPUs (Intel Xeon)."]}}